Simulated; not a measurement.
{"formula": "CaCo5P3", "space_group": "Cmcm", "property": "altermagnetism and spin splitting", "method": {"name": "r²SCAN", "program": "dft", "known_error": "Its classing of a given order agreed with a second analysis for all 137 antiferromagnets in our tests, so it is as sure as the calculated order and structure."}, "notes": ["The remaining notes are on the crystal's structure and ground state.", "r²SCAN puts the magnetic metals Cr, Fe and Co too low in energy beside many of their compounds, so one that has been made can seem unstable, most of all where that element is among its competing phases.", "r²SCAN can give a metal moments that are too large, or that the real one lacks, and can choose the wrong order."], "values": {"is_altermagnet": false, "largest_spin_moment_within_a_sphere_μB": 1.14, "best_other_order_less_best_altermagnet_meV_per_magnetic_atom": -119}, "structure": {"cell": {"a": 3.543, "b": 11.465, "c": 11.234}, "sites": [["Ca", "4c", 0, 0.1599, 0.25], ["Co", "4a", 0, 0, 0], ["Co", "8f", 0, 0.1976, 0.5672], ["Co", "8f", 0, 0.4479, 0.1472], ["P", "4c", 0, 0.8781, 0.25], ["P", "8f", 0, 0.3811, 0.5393]], "relaxed_in": "r²SCAN", "starting_structure": "a calculated one from the Alexandria database"}, "ground_state": {"method": "r²SCAN", "program": "dft", "energy_above_hull_meV_per_atom": 31, "magnetic_order": "antiferromagnetic"}, "notes_on_the_results": {"notes": ["In the calculated order, spins are parallel out to 2.31 Å, and opposed in all of the Co3–Co3 pairs at 3.52 Å and in all at 3.54 Å. An element's sites are numbered as they come in the structure. The real crystal's pattern can be another.", "It isn't an altermagnet, since a translation takes one spin's atoms to the other's, which makes the two spins' bands the same at every k-point. Of the orders that were searched, the best altermagnet lies 119 meV per magnetic atom higher. That compares the best order of each sort on the structure and k-points of the search's rougher runs, and so leaves out what each gains by relaxing."]}}